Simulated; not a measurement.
{"formula": "Rh3Ga16", "space_group": "Ccce", "property": "relaxed structure and formation energy", "method": {"name": "r²SCAN", "program": "dft", "known_error": "On alloys and other crystals with few anions or none in our tests, it missed measured formation enthalpies by 0.05 eV per atom and volumes by 1.5% on average. Its competing phases and elements may have used any of our builds. Put on one zero, their energies agreed within 0.13 meV per atom in nine of ten, but about one magnetic run in fifty ended in another state."}, "notes": ["A learned potential took the relaxation's first steps, and DFT finished it. No distortion of lower symmetry was looked for, except any that an order of spins or orbitals brings, so the crystal may be unstable against one.", "The hull is built from a list of measured and predicted phases of these elements, in the same method. Most of those were relaxed by a learned potential and then loosely by DFT, which in a few left the potential's cell as it was.", "In our tests the cohesive energies of 22 transition metals missed by 0.4 eV per atom on average, and a compound carries its elements' errors in proportion.", "The states at the Fermi level are averaged over about 0.1 eV.", "A label such as Rh1 counts that element's sites, in the structure's order.", "The formation energy is relative to fcc Rh and α-Ga.", "Our list of phases has no other structure of this formula, so none was compared."], "values": {"formation_energy_eV_per_atom": -0.303, "energy_above_hull_meV_per_atom": 1, "cohesive_energy_eV_per_atom": 3.55, "band_gap_eV": 0.0, "states_at_fermi_level_per_eV_per_atom": 0.21, "unenhanced_sommerfeld_coefficient_mJ_per_K2_per_mol_of_atoms": 0.49, "density_g_per_cm3": 7.46, "volume_Å3_per_atom": 16.68, "magnetic_order": "none", "dimensions_of_bonding": 3, "is_polar": false, "nearest_neighbours_Å": {"Rh–Ga": 2.4, "Ga–Ga": 2.58}, "neighbours": {"Rh1 and Rh2": "10 Ga at 2.40 to 2.74 Å", "Ga1": "1 Rh at 2.45 Å and 6 Ga (2 at 2.58 and 4 at 2.91 Å)", "Ga2": "2 Rh at 2.40 and 2.43 Å (180° apart) and 8 Ga (2 at 2.79, 2 at 2.80 and 4 at 2.84 Å)", "Ga3 and Ga4": "7 Ga at 2.67 to 2.84 Å and 2 Rh at 2.66 to 2.74 Å", "Ga5": "7 Ga at 2.58 to 2.91 Å and 2 Rh at 2.59 Å"}, "lowest_mixture_of_other_formulas": [{"formula": "Rh4Ga21", "space_group": "Cmce", "share_of_atoms": 0.987, "formation_energy_eV_per_atom": -0.308, "structure_is_from": "the Materials Project"}, {"formula": "Ga", "share_of_atoms": 0.013}], "energy_above_that_mixture_meV_per_atom": 1}, "structure": {"origin_choice": 2, "cell": {"a": 6.482, "b": 30.238, "c": 6.467}, "sites": [["Rh", "4a", 0, 0.25, 0.25], ["Rh", "8f", 0, 0.09, 0.25], ["Ga", "8f", 0, 0.0091, 0.25], ["Ga", "8f", 0, 0.1705, 0.25], ["Ga", "16i", 0.1451, 0.1277, 0.6038], ["Ga", "16i", 0.1496, 0.2169, 0.6005], ["Ga", "16i", 0.1585, 0.0614, 0.9078]], "relaxed_in": "r²SCAN", "before_relaxation": {"source": "a calculated one from the Materials Project", "space_group": "Ccce", "origin_choice": 2, "cell": {"a": 6.584, "b": 30.618, "c": 6.583}, "sites": [["Rh", "4a", 0, 0.25, 0.25], ["Rh", "8f", 0, 0.0902, 0.25], ["Ga", "8f", 0, 0.0091, 0.25], ["Ga", "8f", 0, 0.1703, 0.25], ["Ga", "16i", 0.1449, 0.1278, 0.6036], ["Ga", "16i", 0.1495, 0.2163, 0.5992], ["Ga", "16i", 0.162, 0.0602, 0.9119]]}}, "notes_on_the_results": {"notes": ["The relaxed crystal is itself among the listed phases, one from the Materials Project, and the Materials Project or the COD lists a sample in its space group.", "No moments survive from a start with parallel spins."]}, "run_times": {"relaxation_and_ground_state": ["The learned potential PET-MAD, first guess at the structure, which DFT may not use (38 atoms): 17 s on 4 vCPUs (Intel Xeon).", "r²SCAN single point, 4 runs (38 atoms): from 13 s (24 k-points, spin-polarised) to 37 s (160 k-points) on 16 vCPUs (AMD EPYC), summing to 82 s.", "r²SCAN relaxation, 2 runs (38 atoms, 5 steps): 37 s (60 k-points) and 67 s (160 k-points) on 16 vCPUs (AMD EPYC).", "r²SCAN single point with band energies (38 atoms, 80 k-points, bands at 90 k-points): 55 s on 16 vCPUs (AMD EPYC).", "Together these used 65 vCPU-minutes."]}}